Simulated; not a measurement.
{"formula": "CsRbFeF6", "space_group": "I-4m2", "property": "electric field gradients and quadrupole couplings", "method": {"name": "r²SCAN+U (U = 2.5 eV on Fe)", "program": "dft", "known_error": "In our tests on 74 crystals, none a known magnet or with a U, 83 quadrupole couplings lay typically 10% from the measured ones, but small ones can be far off, and in four salts with nearly degenerate d orbitals Fe's Mössbauer splittings were mostly 1.6 to 3 times too large."}, "notes": ["The gradients are for atoms at rest. Vzz is the tensor's principal value of largest size. A coupling is the size of eQVzz/h, for the isotope's tabulated quadrupole moment Q (Stone, IAEA, INDC(NDS)-0833, 2021). A site's number counts its element's sites in the structure's order.", "The gradients are those of the magnetic state, whose order, uneven filling of the orbitals or slight distortion can give a site a gradient or an asymmetry that the structure's symmetry forbids. Where it makes a site's atoms differ, the largest is given. An NQR line leaves out the hyperfine field of that order, which would split it.", "The remaining notes are on the crystal's structure and ground state.", "In our tests on five chlorides and bromides, the gap in r²SCAN with a U was up to 1.5 eV too narrow. We have tested no fluoride, whose gap may be several eV too narrow.", "r²SCAN+U can choose the wrong magnetic order, or give one to a crystal that really has none.", "With a U, an order of the d orbitals can distort a crystal far more than it really does."], "caution": "The crystal's structure or ground state is in some doubt; see the notes after the results.", "structure": {"cell": {"a": 6.358, "c": 8.325}, "sites": [["Cs", "2a", 0, 0, 0], ["Rb", "2b", 0, 0, 0.5], ["Fe", "2c", 0, 0.5, 0.25], ["F", "4f", 0, 0.5, 0.0377], ["F", "8h", 0.2093, 0.7093, 0.25]], "relaxed_in": "r²SCAN+U (U = 2.5 eV on Fe)", "starting_structure": "a guess, made by putting other elements into another crystal's structure, and relaxing or resizing it with learned potentials"}, "values": {"sites": {"Cs": {"Vzz_1e21_V_per_m2": -0.144, "asymmetry": 0.0, "isotope": "133Cs", "quadrupole_coupling_size_MHz": 0.012, "highest_NQR_line_MHz": 0.003}, "Rb": {"Vzz_1e21_V_per_m2": -0.24, "asymmetry": 0.0, "Vzz_axis": "along c", "isotope": "87Rb", "quadrupole_coupling_size_MHz": 0.775, "highest_NQR_line_MHz": 0.388}, "Fe": {"Vzz_1e21_V_per_m2": 8.77, "asymmetry": 0.0}, "F1": {"Vzz_1e21_V_per_m2": 17.3, "asymmetry": 0.02}, "F2": {"Vzz_1e21_V_per_m2": 9.94, "asymmetry": 0.08}}}, "ground_state": {"method": "r²SCAN+U", "program": "dft", "energy_above_hull_meV_per_atom": 8, "magnetic_order": "ferromagnetic", "kind_of_order_is_decided_in_this_method": false}, "notes_on_the_results": {"notes": ["The remaining notes are on the crystal's structure and ground state.", "The crystal's relaxation began in space group F-43m with 9 atoms in the primitive cell, and didn't keep that symmetry.", "The magnetic order is undecided, since the lowest states are too close to rank with confidence.", "The gap depends on the order: in r²SCAN+U and on the same k-points, another state, with opposed spins and no net moment, has a gap that is 0.17 eV wider.", "The electrons with a U may settle in several states, and this is the lowest that a search found in this cell."]}, "run_times": {"this_property": ["r²SCAN+U single point with electric field gradients (9 atoms, 6×6×6 k-mesh, spin-polarised): 39 s on 4 vCPUs (Intel Xeon)."]}}